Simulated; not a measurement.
{"formula": "KBaYSi2O7", "space_group": "P2_1/c", "property": "point defect", "of": {"defect": "Al on Si's site", "site": ["Si", "4e", 0.3265, 0.7287, 0.3786]}, "method": {"name": "HSE06 supercell at one k-point, with the atoms held where r²SCAN left them after a search in PBEsol, and corrected for its size", "program": "VASP 6.6.1, with our DFT code for the band gap and the permittivities, and pydefect 0.10.1 for the correction"}, "notes": ["Charges from +1 to −1 were calculated, in a supercell of 96 atoms whose images lie 11.3 Å apart. There, at one mean-value k-point, away from Γ, VASP relaxed eleven defect structures with PBEsol, and then, with r²SCAN, the best at each charge that the defect held. A relaxation stops, often at its first step in the second functional, once it is predicted to gain under 4 meV more in the first or 8 meV in the second, and that gain is counted. One that runs out of steps may have up to 50 meV left. The size correction (after Kumagai and Oba) uses a static permittivity of 9.0 to 11.9 by axis. Of two sites it is on the one that is lowest at a charge of −1, by 0.03 eV in PBEsol. Its other charges were started only there, and on another site its levels may differ.", "This Al has no valence electron left to give once the defect's charge is −1, so at +1 the further holes are on the host's atoms. Only the nearest neighbours are listed, so longer bonds may be left out.", "The remaining notes are on the crystal's structure and ground state.", "The gap in r²SCAN is typically 20 to 30% too narrow, by our tests."], "caution": "Some of these results are doubtful; see the notes after them.", "values": {"host_band_gap_eV": 6.49, "stable_charges": [1, 0, -1], "transition_levels": [{"charges": "+1/0", "above_valence_band_eV": 0.65, "below_conduction_band_eV": 5.83}, {"charges": "0/-1", "above_valence_band_eV": 0.91, "below_conduction_band_eV": 5.58}]}, "structure": {"cell": {"a": 9.78, "b": 5.729, "c": 14.237, "beta": 117.01}, "sites": [["K", "4e", 0.0041, 0.2347, 0.1351], ["Ba", "4e", 0.4648, 0.2309, 0.328], ["Y", "4e", 0.2612, 0.2406, 0.5218], ["Si", "4e", 0.171, 0.7447, 0.1464], ["Si", "4e", 0.3265, 0.7287, 0.3786], ["O", "4e", 0.0088, 0.2404, 0.4361], ["O", "4e", 0.1777, 0.7029, 0.7638], ["O", "4e", 0.2577, 0.0013, 0.6513], ["O", "4e", 0.2639, 0.5395, 0.6271], ["O", "4e", 0.2998, 0.0347, 0.9083], ["O", "4e", 0.3239, 0.5807, 0.9612], ["O", "4e", 0.4798, 0.7431, 0.3613]], "relaxed_in": "r²SCAN", "starting_structure": "a measured one from the Crystallography Open Database"}, "ground_state": {"method": "r²SCAN", "program": "our DFT code", "energy_above_hull_meV_per_atom": 0, "magnetic_order": "none"}, "notes_on_the_results": {"notes": ["VASP then ran HSE06 on three of the defect's structures and on the perfect cell, with the atoms held. Those are the states that were stable in r²SCAN or might become so, and the hybrid hasn't tested any other charge. The valence-band top is the perfect cell's highest level, moved by r²SCAN's step from its k-point to the true top, and the gap of 6.5 eV is HSE06's by our DFT code.", "As the Fermi level rises through the gap, the defect's charge goes from +1 to 0, then −1. (+1/0) lies 0.65 eV above the valence-band top and 5.83 eV below the conduction-band bottom. (0/−1) lies 0.91 eV above the valence-band top and 5.58 eV below the conduction-band bottom.", "Counting from the valence-band top, the study from r²SCAN's energies, in the same gap, has (+1/0) at 0.25 eV; (0/−1) at 1.15 eV.", "At a charge of −1, it has 4 O at 1.73 to 1.78 Å, where Si had 4 O at 1.61 to 1.67 Å. At a charge of 0, with one unpaired electron and 60% of the atoms' spin on one O, it has 4 O at 1.72 to 1.76 Å, where Si had 4 O at 1.61 to 1.67 Å. At a charge of +1, it has 4 O at 1.67 to 1.79 Å, where Si had 4 O at 1.61 to 1.67 Å, and lies 0.3 Å off the site, and 2 O atoms have moved 0.6 to 0.8 Å off their sites, and two O have formed a bond of 1.55 Å.", "At a charge of 0, HSE06 leaves a force of 1.3 eV/Å, net of any in the perfect cell, on an atom, so that state might gain up to some tenths of an eV by relaxing.", "In the study in r²SCAN, the last hole at a charge of +1 is bound hardly more deeply, if at all, than one that traps itself in the perfect crystal, which gains 0.70 eV with its self-interaction avoided. So it may belong or pass to the host, and that charge may not be stable. HSE06 often makes so wide a gap too narrow, by a few tenths of an eV or, in the widest, by over 2 eV, so levels may lie further from one edge or both than is given, and one just inside the true gap may be missed."], "on_the_method": {"known_error": "Only two deep acceptors' levels were checked, which were 0.06 and 0.13 eV deeper than measured."}}, "run_times": {"this_property": ["Our DFT code, r²SCAN single point (48 atoms, 18 k-points): 10 s on 16 vCPUs (AMD EPYC).", "Our DFT code, HSE06 single point (48 atoms, 8 k-points): 2.5 min on 32 vCPUs (AMD EPYC).", "Our DFT code, r²SCAN single point with band energies (48 atoms, 30 k-points, bands at 4 k-points): 16 s on 16 vCPUs (AMD EPYC).", "Our DFT code, r²SCAN DFPT Γ-point phonons, permittivity and Born charges with their ground state (48 atoms, 18 k-points, further k-points of its own for the field's response): 2.6 min on 16 vCPUs (AMD EPYC).", "pydefect, finite-size charge corrections, 13 runs: 2 to 4 s each on 4 vCPUs (Intel Xeon), summing to 36 s.", "Its runs, timed or not, include those on the perfect crystal, and the semilocal search for the defect's structures."]}}